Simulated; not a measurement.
{"formula": "BaY2ZnO5", "space_group": "Pnma", "property": "relaxed structure and ground state", "method": {"name": "PBEsol", "program": "dft", "in_general": "The crystal is relaxed with density functional theory in a plane-wave PAW code, using PBEsol, a GGA functional, with spin. DFT starts from a learned potential's guess (PET-MAD or PET-OMat) where that lies near the starting structure, and from the starting structure too where the guess goes far. A few collinear magnetic orders are tried wherever a moment survives, and the relaxation keeps the starting symmetry unless such an order lowers it. All this is at 0 K, for perfectly ordered crystals, without zero-point energy, spin–orbit coupling, a Hubbard U or long-range dispersion forces."}, "structure": {"cell": {"a": 12.245, "b": 5.67, "c": 7.028}, "sites": [["Ba", "4c", 0.1003, 0.25, 0.0771], ["Y", "4c", 0.2078, 0.25, 0.6198], ["Y", "4c", 0.4254, 0.25, 0.9001], ["Zn", "4c", 0.3496, 0.25, 0.3088], ["O", "4c", 0.4, 0.25, 0.5745], ["O", "8d", 0.0653, 0.5023, 0.6659], ["O", "8d", 0.2244, 0.4989, 0.3583]], "relaxed_in": "PBEsol", "starting_structure": "a measured one from the Crystallography Open Database", "before_relaxation": {"space_group": "Pnma", "cell": {"a": 12.324, "b": 5.706, "c": 7.068}, "sites": [["Ba", "4c", 0.0996, 0.25, 0.0767], ["Y", "4c", 0.2063, 0.25, 0.622], ["Y", "4c", 0.4266, 0.25, 0.8956], ["Zn", "4c", 0.3495, 0.25, 0.3058], ["O", "4c", 0.394, 0.25, 0.575], ["O", "8d", 0.063, 0.513, 0.667], ["O", "8d", 0.243, 0.52, 0.355]]}}, "values": {"volume_Å3_per_atom": 13.55, "density_g_per_cm3": 6.27, "formation_energy_eV_per_atom": -2.973, "band_gap_eV": 3.11, "least_direct_gap_eV": 3.11, "magnetic_order": "none"}, "measured": ["Measured at an unlisted temperature: a = 12.324 Å, b = 5.706 Å and c = 7.068 Å (Michel and Raveau, Journal of Solid State Chemistry, 1983; COD 1001250). The relaxed volume is 1.8% smaller. In the measured cell, the relaxed fractional coordinates put every atom within 0.26 Å of its measured place."], "notes_on_the_results": {"notes": ["Relaxed BaY₂ZnO₅: space group Pnma, 36 atoms in the primitive cell, 13.55 Å³ per atom, 6.27 g/cm³", "Neighbours: Ba has 11 O at 2.67 to 3.25 Å and 1 Zn at 3.17 Å. Y1 and Y2 have 7 O at 2.28 to 2.38 Å and 1 Zn at 2.79 to 3.02 Å. Zn has 5 O (1 at 1.97, 2 at 2.02 and 2 at 2.11 Å) and 2 Y at 2.79 and 3.02 Å [ZnO₅ square pyramid]. O1 has 1 Zn at 1.97 Å, 2 Y at 2.31 and 2.38 Å and 3 Ba (1 at 2.67 and 2 at 2.84 Å). O2 and O3 have 1 Zn at 2.02 to 2.11 Å, 3 Y at 2.28 to 2.35 Å and 2 Ba at 2.86 to 3.25 Å. The shortest Y–Y distance is 3.31 Å, Ba–Y 3.47 Å and Ba–Ba 3.90 Å.", "DFT ends in this structure both from the starting structure and from a learned potential's guess.", "Formation energy: −2.973 eV per atom, from bcc Ba (space group Im-3m), hcp Y (space group P6_3/mmc), hcp Zn (space group P6_3/mmc) and O₂ molecules.", "Magnetism: no moments survive from a start with parallel spins.", "Band gap (PBEsol): 3.11 eV, direct, at Γ."]}, "run_times": {"this_calculation": ["The learned potential PET-MAD, first guess at the structure, which DFT may not use (36 atoms): 11 s on 4 vCPUs (Intel Xeon).", "PBEsol single point, 3 runs (36 atoms): from 28 s (80 k-points) to 33 s (24 k-points, spin-polarised) on 4 vCPUs (AMD EPYC), summing to 92 s.", "PBEsol relaxation, 2 runs (36 atoms): 10 s (18 k-points, 5 steps) and 11 s (24 k-points, 6 steps) on 16 vCPUs.", "PBEsol single point with band energies (36 atoms, 24 k-points, bands at 58 k-points): 15 s on 16 vCPUs (AMD EPYC).", "PBEsol single point with band energies, 3 runs (36 atoms, 24 k-points): from 12 s (bands at 6 k-points) to 18 s (bands at 15 k-points) on 4 vCPUs (AMD EPYC), summing to 46 s.", "Together these used 20 vCPU-minutes."]}}